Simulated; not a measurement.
{"material": "HfAl₃ on InGaP₂(001)", "family": "metallic compounds on III–V and II–VI semiconductors", "design": {"semiconductor": "InGaP2", "face": "(001)", "contact": "HfAl3"}, "name": "HfAl₃ on InGaP₂(001)", "semiconductor": "InGaP2", "semiconductor_face": "(001)", "contact": "HfAl3", "contact_structure": "D0₂₃", "contact_space_group": "I4/mmm", "spin": "none, so any magnetic order is left out", "terminating_element": null, "segregated_element": null, "method": "Periodic cells of alternating semiconductor and contact, each with two interfaces and its own orientation of the contact, which takes the strain. The learned potential PET-MAD chose each cell's endings and arrangement. Our DFT code then relaxed all but the semiconductor's middle in r²SCAN (PAW, 480 eV). A barrier joins r²SCAN's Fermi level to the bulk's HSE06 band edges through the electrostatic potential in that middle, with spin–orbit coupling in the valence edge. It and the interface energy are means of the cell's two interfaces. The interface energy is against the bulk semiconductor and the strained contact, whose strain energy is the learned potential's, at the chemical potentials given, which are in the middle of any range that is left free, and against the pure element for any added atoms. That with no reservoir has each cell at the potentials that favour it least, of those that the two crystals allow with the difference between the two mixed elements held as given. A relaxation has settled once its forces are under 0.12 eV/Å and the next step promises under 0.03 eV, or once they are under 0.35 eV/Å and two steps have gained under 0.03 eV.", "check_against_measurements": {"summary": "This method failed its comparison with measurements on such contacts. Against 47 published barriers of cleanly laid contacts on III–V crystals, nearly all pure metals and two on an antimony-covered face, it was 0.30 eV off (root mean square), and 0.19 eV too low on average. The difference between two contacts on one crystal was 0.22 eV off, which is worse than the 0.17 eV of predicting none, though the difference between two semiconductors under one metal did beat that. These compounds, the ordered alloys and interface energies are unchecked. So these values are this method's, and aren't known to be a real contact's.", "properties": {}}, "notes": ["every interface is clean and at 0 K; the search lets the outer 3 to 4 Å of each crystal mix, which for a reactive metal can take up most or all of the contact, as that may be only 11 Å thick", "the search is short and can miss the lowest arrangement, and the barriers have no image lowering or band bending", "the k-mesh is shifted to leave out the zone's centre, so states at a band's very edge aren't sampled; a negative barrier means that the Fermi level lies in the band, and its size is rough", "VASP supplied the band edges' small steps from the k-mesh to the true extrema, and the spin–orbit shift", "the two mixed elements' chemical potentials differ as the energies of formation of InP and GaP do, or as nearly as the contact allows", "InGaP₂ is an ordered crystal, which stands for the alloy with equal parts"], "caution": "Some of these results are doubtful; see the notes after them.", "electron_barrier_eV": 0.77, "hole_barrier_eV": 0.97, "hse06_band_gap_eV": 1.73, "interface_energy_J_per_m2": 0.72, "interface_energy_with_no_reservoir_J_per_m2": 1.27, "values_are": "means over the cells", "cells_without_a_result": 0, "barrier_standard_error_eV": 0.12, "barrier_standard_error_is": "from these cells' scatter", "chemical_potentials_against_the_elements_eV": {"In": -0.35, "Ga": -0.64, "P": -0.35, "Hf": -0.88, "Al": -0.29}, "cells": [{"contact_face": "(001)", "contact_strains_percent": [0.7, 0.7], "area_angstrom2": 64.1, "formula": "Al40Ga16Hf16In16P36", "electron_barrier_eV": 0.89, "hole_barrier_eV": 0.84, "interface_energy_J_per_m2": 0.58, "rough_electron_barriers_at_the_semiconductors_upper_and_lower_faces_from_the_field_in_its_middle_eV": [0.94, 0.84], "k_mesh": [4, 4, 1], "largest_force_eV_per_angstrom": 0.027, "relaxation_settled": true, "thickest_mixed_layer_angstrom": 0.0, "contact_atoms": 56, "contact_atoms_over_3.6_angstrom_from_the_semiconductors": 40, "structure_from_the_learned_potential": {"lattice_angstrom": [[8.004, 0.0, 0.0], [0.0, 8.004, 0.0], [-1.989, 1.983, 39.543]], "species": ["Al", "Al", "Al", "Al", "Al", "Al", "Al", "Al", "Al", "Al", "Al", "Al", "Hf", "Hf", "Hf", "Hf", "P", "P", "P", "P", "In", "In", "In", "In", "P", "P", "P", "P", "Ga", "Ga", "Ga", "Ga", "P", "P", "P", "P", "In", "In", "In", "In", "P", "P", "P", "P", "Ga", "Ga", "Ga", "Ga", "P", "P", "P", "P", "In", "In", "In", "In", "P", "P", "P", "P", "Ga", "Ga", "Ga", "Ga", "P", "P", "P", "P", "In", "In", "In", "In", "P", "P", "P", "P", "Ga", "Ga", "Ga", "Ga", "P", "P", "P", "P", "Hf", "Hf", "Hf", "Hf", "Al", "Al", "Al", "Al", "Al", "Al", "Al", "Al", "Al", "Al", "Al", "Al", "Al", "Al", "Al", "Al", "Hf", "Hf", "Hf", "Hf", "Al", "Al", "Al", "Al", "Al", "Al", "Al", "Al", "Hf", "Hf", "Hf", "Hf", "Al", "Al", "Al", "Al"], "cartesian_positions_angstrom": [[1.995, 4.012, -15.536], [5.997, 4.012, -15.536], [1.995, 8.014, -15.536], [5.997, 8.014, -15.536], [3.997, 6.017, -15.516], [7.999, 6.017, -15.516], [3.997, 2.014, -15.516], [7.999, 2.014, -15.516], [6.002, 6.017, -13.49], [2.0, 6.017, -13.49], [6.002, 2.015, -13.49], [2.0, 2.015, -13.489], [3.999, 4.015, -13.272], [8.001, 4.015, -13.272], [8.001, 8.017, -13.272], [3.999, 8.017, -13.272], [1.997, 4.006, -11.545], [5.999, 8.008, -11.544], [5.999, 4.006, -11.545], [1.997, 8.008, -11.544], [6.004, 6.007, -9.894], [6.004, 2.005, -9.895], [2.002, 6.007, -9.894], [2.002, 2.005, -9.895], [4.003, 6.008, -8.333], [0.001, 6.008, -8.333], [0.001, 2.006, -8.334], [4.003, 2.006, -8.334], [0.003, 0.006, -7.025], [0.003, 4.007, -7.025], [4.005, 8.01, -7.025], [4.005, 4.007, -7.025], [6.006, -0.001, -5.719], [6.007, 4.002, -5.719], [2.005, 8.003, -5.719], [2.005, 4.002, -5.719], [6.003, 6.003, -4.164], [6.003, 2.001, -4.164], [2.001, 6.003, -4.164], [2.001, 2.001, -4.164], [8.004, 6.003, -2.616], [0.0, 2.001, -2.616], [4.002, 6.003, -2.616], [4.002, 2.001, -2.616], [0.0, 0.0, -1.308], [0.0, 4.002, -1.308], [4.002, 8.004, -1.308], [4.002, 4.002, -1.308], [6.003, 0.0, 0.0], [6.003, 4.002, 0.0], [2.001, 8.004, 0.0], [2.001, 4.002, 0.0], [6.003, 6.003, 1.549], [6.003, 2.001, 1.549], [2.001, 6.003, 1.549], [2.001, 2.001, 1.549], [8.004, 6.003, 3.098], [0.0, 2.001, 3.098], [4.002, 6.003, 3.098], [4.002, 2.001, 3.098], [0.0, 0.0, 4.406], [0.0, 4.002, 4.406], [4.002, 8.004, 4.406], [4.002, 4.002, 4.406], [6.003, -0.005, 5.711], [6.004, 3.997, 5.711], [2.002, 7.999, 5.711], [2.001, 3.997, 5.711], [6.001, 5.999, 7.268], [1.999, 5.999, 7.268], [6.001, 1.997, 7.267], [1.999, 1.997, 7.268], [-0.002, 5.991, 8.821], [4.0, 5.991, 8.821], [4.0, 1.989, 8.821], [8.002, 1.989, 8.821], [4.002, 7.991, 10.129], [-0.0, 3.989, 10.129], [-0.0, 7.991, 10.129], [4.002, 3.989, 10.129], [6.003, 3.992, 11.513], [2.001, 7.994, 11.513], [6.003, 7.994, 11.513], [2.001, 3.992, 11.513], [6.011, 5.994, 13.27], [2.009, 5.994, 13.27], [6.011, 1.992, 13.27], [2.009, 1.992, 13.27], [4.011, 7.994, 13.53], [0.009, 3.992, 13.53], [4.011, 3.992, 13.531], [0.009, 7.994, 13.532], [4.007, 5.994, 15.518], [4.007, 1.991, 15.519], [0.005, 1.992, 15.519], [0.005, 5.993, 15.519], [2.005, 3.991, 15.538], [6.007, 3.991, 15.538], [6.007, 7.993, 15.538], [2.006, 7.993, 15.538], [6.008, 5.993, 17.656], [6.008, 1.991, 17.656], [2.006, 5.993, 17.656], [2.006, 1.991, 17.656], [0.006, 3.992, 17.753], [0.006, 7.994, 17.753], [4.008, 3.992, 17.753], [4.008, 7.994, 17.753], [4.006, 5.992, 19.772], [4.006, 1.99, 19.772], [0.004, 5.992, 19.772], [0.004, 1.99, 19.772], [6.008, 7.993, 19.772], [6.008, 3.991, 19.772], [2.006, 7.993, 19.772], [2.006, 3.991, 19.772], [4.011, 7.993, 21.79], [4.011, 3.991, 21.79], [0.009, 7.993, 21.79], [0.009, 3.991, 21.79], [6.012, 5.992, 21.891], [6.012, 1.99, 21.891], [2.01, 5.992, 21.891], [2.01, 1.99, 21.891]]}, "structure_relaxed_in_r2scan": {"lattice_angstrom": [[8.004, 0.0, 0.0], [0.0, 8.004, 0.0], [-1.99, 1.98, 39.543]], "species": ["Al", "Al", "Al", "Al", "Al", "Al", "Al", "Al", "Al", "Al", "Al", "Al", "Hf", "Hf", "Hf", "Hf", "P", "P", "P", "P", "In", "In", "In", "In", "P", "P", "P", "P", "Ga", "Ga", "Ga", "Ga", "P", "P", "P", "P", "In", "In", "In", "In", "P", "P", "P", "P", "Ga", "Ga", "Ga", "Ga", "P", "P", "P", "P", "In", "In", "In", "In", "P", "P", "P", "P", "Ga", "Ga", "Ga", "Ga", "P", "P", "P", "P", "In", "In", "In", "In", "P", "P", "P", "P", "Ga", "Ga", "Ga", "Ga", "P", "P", "P", "P", "Hf", "Hf", "Hf", "Hf", "Al", "Al", "Al", "Al", "Al", "Al", "Al", "Al", "Al", "Al", "Al", "Al", "Al", "Al", "Al", "Al", "Hf", "Hf", "Hf", "Hf", "Al", "Al", "Al", "Al", "Al", "Al", "Al", "Al", "Hf", "Hf", "Hf", "Hf", "Al", "Al", "Al", "Al"], "cartesian_positions_angstrom": [[1.997, 4.012, -15.497], [5.999, 4.012, -15.497], [1.997, 8.014, -15.497], [5.999, 8.014, -15.497], [3.998, 6.013, -15.54], [8.0, 6.013, -15.54], [3.998, 2.011, -15.54], [8.0, 2.011, -15.54], [5.999, 6.014, -13.476], [1.997, 6.014, -13.476], [5.999, 2.012, -13.476], [1.997, 2.012, -13.476], [3.998, 4.012, -13.248], [8.0, 4.012, -13.248], [8.0, 8.014, -13.248], [3.998, 8.014, -13.248], [1.997, 4.006, -11.537], [5.999, 8.008, -11.537], [5.999, 4.006, -11.537], [1.997, 8.008, -11.537], [6.003, 6.007, -9.91], [6.003, 2.005, -9.909], [2.001, 6.007, -9.909], [2.001, 2.005, -9.909], [4.002, 6.005, -8.35], [-0.0, 6.005, -8.35], [-0.0, 2.003, -8.35], [4.002, 2.003, -8.35], [0.0, 0.002, -7.036], [0.0, 4.004, -7.036], [4.002, 8.006, -7.036], [4.002, 4.004, -7.036], [6.003, 0.0, -5.72], [6.003, 4.002, -5.72], [2.001, 8.005, -5.72], [2.001, 4.002, -5.72], [6.003, 6.003, -4.164], [6.003, 2.001, -4.164], [2.001, 6.003, -4.164], [2.001, 2.001, -4.164], [8.004, 6.003, -2.616], [0.0, 2.001, -2.616], [4.002, 6.003, -2.616], [4.002, 2.001, -2.616], [0.0, 0.0, -1.308], [0.0, 4.002, -1.308], [4.002, 8.004, -1.308], [4.002, 4.002, -1.308], [6.003, 0.0, 0.0], [6.003, 4.002, 0.0], [2.001, 8.004, 0.0], [2.001, 4.002, 0.0], [6.003, 6.003, 1.549], [6.003, 2.001, 1.549], [2.001, 6.003, 1.549], [2.001, 2.001, 1.549], [8.004, 6.003, 3.098], [0.0, 2.001, 3.098], [4.002, 6.003, 3.098], [4.002, 2.001, 3.098], [0.0, 0.0, 4.406], [0.0, 4.002, 4.406], [4.002, 8.004, 4.406], [4.002, 4.002, 4.406], [6.003, -0.003, 5.719], [6.003, 3.999, 5.719], [2.001, 8.001, 5.719], [2.001, 3.999, 5.719], [6.002, 5.999, 7.275], [2.0, 5.999, 7.275], [6.002, 1.997, 7.275], [2.0, 1.997, 7.275], [-0.001, 5.996, 8.827], [4.001, 5.996, 8.827], [4.001, 1.994, 8.827], [8.003, 1.994, 8.828], [4.002, 7.996, 10.135], [0.0, 3.994, 10.135], [0.0, 7.996, 10.135], [4.002, 3.994, 10.135], [6.003, 3.993, 11.522], [2.001, 7.995, 11.522], [6.003, 7.995, 11.522], [2.001, 3.993, 11.522], [6.01, 5.994, 13.244], [2.008, 5.994, 13.244], [6.01, 1.992, 13.244], [2.008, 1.992, 13.244], [4.01, 7.995, 13.51], [0.008, 3.992, 13.51], [4.01, 3.992, 13.51], [0.008, 7.995, 13.51], [4.008, 5.994, 15.549], [4.008, 1.992, 15.549], [0.006, 1.992, 15.549], [0.006, 5.994, 15.549], [2.007, 3.992, 15.508], [6.009, 3.992, 15.508], [6.009, 7.994, 15.508], [2.007, 7.994, 15.508], [6.009, 5.994, 17.647], [6.009, 1.991, 17.647], [2.007, 5.993, 17.647], [2.007, 1.991, 17.647], [0.006, 3.992, 17.732], [0.006, 7.994, 17.732], [4.008, 3.992, 17.732], [4.008, 7.994, 17.732], [4.007, 5.993, 19.772], [4.007, 1.991, 19.772], [0.005, 5.993, 19.772], [0.005, 1.991, 19.772], [6.009, 7.994, 19.779], [6.009, 3.992, 19.779], [2.007, 7.994, 19.779], [2.007, 3.992, 19.779], [4.008, 7.994, 21.818], [4.008, 3.992, 21.818], [0.005, 7.994, 21.818], [0.005, 3.992, 21.818], [6.008, 5.993, 21.905], [6.008, 1.991, 21.905], [2.006, 5.993, 21.905], [2.006, 1.991, 21.905]]}}, {"contact_face": "(001)", "contact_strains_percent": [0.7, 0.7], "area_angstrom2": 80.1, "formula": "Al49Ga20Hf21In20P46", "electron_barrier_eV": 0.64, "hole_barrier_eV": 1.09, "interface_energy_J_per_m2": 0.87, "rough_electron_barriers_at_the_semiconductors_upper_and_lower_faces_from_the_field_in_its_middle_eV": [0.47, 0.82], "k_mesh": [4, 4, 1], "largest_force_eV_per_angstrom": 0.094, "relaxation_settled": true, "thickest_mixed_layer_angstrom": 0.6, "contact_atoms": 70, "contact_atoms_over_3.6_angstrom_from_the_semiconductors": 46, "structure_from_the_learned_potential": {"lattice_angstrom": [[4.002, 8.004, 0.0], [-8.004, 4.002, 0.0], [-0.566, 4.902, 39.718]], "species": ["Al", "Al", "Al", "Al", "Al", "Al", "Al", "Al", "Al", "Al", "Al", "Al", "Al", "Hf", "Hf", "Al", "Hf", "Hf", "Hf", "P", "P", "P", "P", "P", "In", "In", "In", "In", "In", "P", "P", "P", "P", "P", "Ga", "Ga", "Ga", "Ga", "Ga", "P", "P", "P", "P", "P", "In", "In", "In", "In", "In", "P", "P", "P", "P", "P", "Ga", "Ga", "Ga", "Ga", "Ga", "P", "P", "P", "P", "P", "In", "In", "In", "In", "In", "P", "P", "P", "P", "P", "Ga", "Ga", "Ga", "Ga", "Ga", "P", "P", "P", "P", "P", "In", "In", "In", "In", "In", "P", "P", "P", "P", "P", "Ga", "Ga", "Ga", "Ga", "Ga", "Hf", "P", "P", "P", "P", "P", "P", "Hf", "Hf", "Hf", "Al", "Hf", "Al", "Hf", "Al", "Al", "Al", "Al", "Al", "Al", "Al", "Al", "Al", "Al", "Al", "Al", "Al", "Al", "Al", "Al", "Al", "Al", "Hf", "Hf", "Hf", "Hf", "Hf", "Al", "Al", "Al", "Al", "Al", "Al", "Al", "Al", "Al", "Al", "Hf", "Hf", "Hf", "Hf", "Hf", "Al", "Al", "Al", "Al", "Al"], "cartesian_positions_angstrom": [[-0.315, 9.52, -15.54], [-0.672, 6.71, -15.531], [-3.44, 7.073, -15.518], [-3.099, 9.903, -15.505], [-3.886, 4.306, -15.42], [2.165, 6.345, -15.396], [-1.064, 3.941, -15.379], [-6.223, 7.486, -15.366], [-6.709, 4.667, -15.349], [-1.485, 1.119, -15.297], [0.68, 5.236, -13.431], [-2.81, 2.825, -13.422], [-4.983, 5.745, -13.345], [0.576, 8.049, -13.256], [-4.356, 8.554, -13.253], [3.596, 7.514, -13.116], [-2.101, 5.748, -13.159], [-1.649, 10.671, -13.149], [0.139, 2.514, -13.057], [-1.905, 8.207, -12.488], [-6.507, 4.642, -11.781], [-1.622, 3.768, -11.554], [1.936, 3.991, -11.46], [2.061, 7.973, -11.242], [-2.014, 10.103, -10.174], [-1.954, 6.131, -10.122], [1.95, 5.926, -9.782], [-5.991, 6.076, -9.717], [-2.023, 2.009, -9.735], [-3.928, 9.976, -8.404], [-3.885, 5.988, -8.371], [-0.115, 10.02, -8.362], [-0.092, 6.018, -8.327], [-0.009, 2.024, -8.226], [-4.007, 3.998, -7.033], [-3.952, 8.004, -7.054], [0.011, -0.041, -7.026], [-0.017, 4.04, -6.972], [-0.018, 8.02, -7.032], [-5.998, 4.002, -5.72], [2.033, 4.012, -5.737], [1.998, 7.996, -5.737], [-2.023, 4.0, -5.704], [-1.994, 8.004, -5.708], [-2.001, 10.005, -4.164], [-6.003, 6.003, -4.164], [2.001, 6.003, -4.164], [-2.001, 2.001, -4.164], [-2.001, 6.003, -4.164], [0.0, 10.005, -2.616], [-4.002, 6.003, -2.616], [-4.002, 10.005, -2.616], [0.0, 2.001, -2.616], [0.0, 6.003, -2.616], [-4.002, 4.002, -1.308], [-4.002, 8.004, -1.308], [0.0, 0.0, -1.308], [0.0, 4.002, -1.308], [0.0, 8.004, -1.308], [-6.003, 4.002, 0.0], [2.001, 4.002, 0.0], [2.001, 8.004, 0.0], [-2.001, 4.002, 0.0], [-2.001, 8.004, 0.0], [-2.001, 10.005, 1.549], [-6.003, 6.003, 1.549], [2.001, 6.003, 1.549], [-2.001, 2.001, 1.549], [-2.001, 6.003, 1.549], [0.0, 10.005, 3.098], [-4.002, 6.003, 3.098], [-4.002, 10.005, 3.098], [0.0, 2.001, 3.098], [0.0, 6.003, 3.098], [-4.002, 4.002, 4.406], [-4.002, 8.004, 4.406], [0.0, 0.0, 4.406], [0.0, 4.002, 4.406], [0.0, 8.004, 4.406], [-5.976, 4.045, 5.727], [2.007, 3.968, 5.719], [1.988, 7.966, 5.69], [-2.017, 4.011, 5.737], [-2.003, 7.978, 5.737], [-2.051, 1.959, 7.203], [-1.928, 10.025, 7.21], [2.045, 5.969, 7.233], [-6.024, 6.019, 7.332], [-2.027, 5.991, 7.331], [-3.928, 10.241, 8.715], [-0.098, 1.951, 8.773], [0.046, 5.79, 8.837], [0.017, 9.914, 8.809], [-4.037, 6.282, 8.943], [0.09, 7.806, 9.913], [-3.729, 8.363, 10.024], [-0.3, 3.847, 10.115], [-0.051, 0.069, 10.224], [-4.124, 5.496, 11.127], [-4.05, 2.117, 11.424], [-1.779, 8.183, 11.477], [-5.987, 3.901, 11.548], [1.858, 8.086, 11.567], [-2.2, 3.806, 11.595], [-4.583, 9.15, 12.073], [0.499, 2.846, 12.087], [-1.405, 1.77, 13.462], [-2.702, 10.244, 13.472], [-0.386, 7.333, 13.534], [-3.251, 7.424, 13.508], [-3.676, 4.706, 13.612], [-0.822, 4.552, 13.628], [1.952, 3.998, 13.712], [2.432, 6.824, 13.667], [-6.53, 5.161, 13.694], [-0.05, 10.008, 14.276], [3.951, 8.007, 15.717], [-2.034, 6.011, 15.78], [-4.823, 6.403, 15.803], [0.746, 5.628, 15.805], [-1.736, 8.704, 15.809], [1.222, 8.335, 15.821], [-4.438, 9.216, 15.832], [-2.344, 3.288, 15.836], [0.35, 2.802, 15.837], [-5.33, 3.672, 15.836], [-0.44, 7.202, 17.947], [-2.851, 10.404, 17.93], [-1.238, 1.61, 17.931], [-3.64, 4.813, 17.93], [1.962, 4.011, 17.931], [-3.232, 7.603, 18.046], [2.366, 6.821, 18.03], [-0.043, 10.004, 17.993], [-6.45, 5.198, 18.032], [-0.842, 4.413, 18.054], [1.151, 8.409, 20.049], [-5.229, 3.59, 20.034], [0.354, 2.813, 20.047], [-2.038, 6.01, 20.065], [-4.445, 9.204, 20.054], [0.759, 5.614, 20.062], [-1.631, 8.809, 20.052], [3.954, 8.001, 20.04], [-2.446, 3.198, 20.05], [-4.838, 6.412, 20.044], [2.358, 6.796, 22.071], [-0.024, 9.995, 22.076], [-6.442, 5.197, 21.998], [-0.85, 4.426, 22.088], [-3.228, 7.613, 22.079], [-0.435, 7.206, 22.243], [-2.835, 10.401, 22.157], [-1.238, 1.605, 22.164], [-3.637, 4.808, 22.169], [1.952, 4.005, 22.163]]}, "structure_relaxed_in_r2scan": {"lattice_angstrom": [[4.002, 8.004, 0.0], [-8.004, 4.002, 0.0], [-0.534, 4.928, 39.695]], "species": ["Al", "Al", "Al", "Al", "Al", "Al", "Al", "Al", "Al", "Al", "Al", "Al", "Al", "Hf", "Hf", "Al", "Hf", "Hf", "Hf", "P", "P", "P", "P", "P", "In", "In", "In", "In", "In", "P", "P", "P", "P", "P", "Ga", "Ga", "Ga", "Ga", "Ga", "P", "P", "P", "P", "P", "In", "In", "In", "In", "In", "P", "P", "P", "P", "P", "Ga", "Ga", "Ga", "Ga", "Ga", "P", "P", "P", "P", "P", "In", "In", "In", "In", "In", "P", "P", "P", "P", "P", "Ga", "Ga", "Ga", "Ga", "Ga", "P", "P", "P", "P", "P", "In", "In", "In", "In", "In", "P", "P", "P", "P", "P", "Ga", "Ga", "Ga", "Ga", "Ga", "Hf", "P", "P", "P", "P", "P", "P", "Hf", "Hf", "Hf", "Al", "Hf", "Al", "Hf", "Al", "Al", "Al", "Al", "Al", "Al", "Al", "Al", "Al", "Al", "Al", "Al", "Al", "Al", "Al", "Al", "Al", "Al", "Hf", "Hf", "Hf", "Hf", "Hf", "Al", "Al", "Al", "Al", "Al", "Al", "Al", "Al", "Al", "Al", "Hf", "Hf", "Hf", "Hf", "Hf", "Al", "Al", "Al", "Al", "Al"], "cartesian_positions_angstrom": [[-0.32, 9.502, -15.534], [-0.703, 6.699, -15.512], [-3.478, 7.057, -15.518], [-3.109, 9.863, -15.494], [-3.913, 4.278, -15.427], [2.138, 6.33, -15.38], [-1.09, 3.917, -15.352], [-6.268, 7.469, -15.361], [-6.739, 4.64, -15.355], [-1.498, 1.105, -15.283], [0.63, 5.228, -13.379], [-2.822, 2.807, -13.321], [-5.051, 5.721, -13.322], [0.564, 8.022, -13.232], [-4.43, 8.545, -13.257], [3.574, 7.5, -12.993], [-2.175, 5.718, -13.185], [-1.685, 10.62, -13.158], [0.121, 2.505, -13.052], [-1.953, 8.164, -12.686], [-6.545, 4.611, -11.769], [-1.586, 3.819, -11.51], [1.897, 3.974, -11.438], [1.997, 7.998, -11.191], [-1.944, 10.062, -10.208], [-1.932, 6.14, -10.132], [1.971, 5.921, -9.779], [-5.992, 6.04, -9.726], [-1.997, 2.04, -9.716], [-3.893, 9.984, -8.422], [-3.876, 5.991, -8.378], [-0.094, 10.035, -8.341], [-0.079, 6.024, -8.322], [0.012, 2.026, -8.208], [-3.996, 4.011, -7.028], [-3.945, 8.011, -7.071], [0.019, -0.049, -7.029], [-0.011, 4.044, -6.971], [-0.011, 8.024, -7.03], [-5.994, 4.005, -5.712], [2.04, 4.015, -5.734], [2.005, 7.997, -5.73], [-2.014, 4.004, -5.694], [-1.993, 8.007, -5.702], [-2.001, 10.005, -4.164], [-6.003, 6.003, -4.164], [2.001, 6.003, -4.164], [-2.001, 2.001, -4.164], [-2.001, 6.003, -4.164], [0.0, 10.005, -2.616], [-4.002, 6.003, -2.616], [-4.002, 10.005, -2.616], [0.0, 2.001, -2.616], [0.0, 6.003, -2.616], [-4.002, 4.002, -1.308], [-4.002, 8.004, -1.308], [0.0, 0.0, -1.308], [0.0, 4.002, -1.308], [0.0, 8.004, -1.308], [-6.003, 4.002, 0.0], [2.001, 4.002, 0.0], [2.001, 8.004, 0.0], [-2.001, 4.002, 0.0], [-2.001, 8.004, 0.0], [-2.001, 10.005, 1.549], [-6.003, 6.003, 1.549], [2.001, 6.003, 1.549], [-2.001, 2.001, 1.549], [-2.001, 6.003, 1.549], [0.0, 10.005, 3.098], [-4.002, 6.003, 3.098], [-4.002, 10.005, 3.098], [0.0, 2.001, 3.098], [0.0, 6.003, 3.098], [-4.002, 4.002, 4.406], [-4.002, 8.004, 4.406], [0.0, 0.0, 4.406], [0.0, 4.002, 4.406], [0.0, 8.004, 4.406], [-5.979, 4.05, 5.721], [2.006, 3.964, 5.71], [1.987, 7.97, 5.687], [-2.021, 4.017, 5.733], [-2.007, 7.984, 5.735], [-2.07, 1.965, 7.207], [-1.929, 10.033, 7.221], [2.026, 5.961, 7.228], [-6.014, 6.022, 7.345], [-2.037, 5.996, 7.34], [-3.949, 10.231, 8.704], [-0.105, 1.958, 8.759], [0.034, 5.796, 8.83], [0.01, 9.912, 8.814], [-4.038, 6.298, 8.975], [0.117, 7.812, 9.91], [-3.693, 8.38, 10.054], [-0.309, 3.847, 10.115], [-0.092, 0.073, 10.198], [-4.197, 5.366, 11.11], [-4.044, 2.115, 11.467], [-1.746, 8.179, 11.491], [-6.043, 3.862, 11.498], [1.853, 8.088, 11.573], [-2.193, 3.8, 11.618], [-4.568, 9.15, 12.108], [0.52, 2.864, 12.091], [-1.383, 1.755, 13.451], [-2.696, 10.31, 13.486], [-0.377, 7.331, 13.53], [-3.262, 7.466, 13.53], [-3.632, 4.688, 13.633], [-0.796, 4.542, 13.646], [1.94, 4.03, 13.749], [2.436, 6.82, 13.648], [-6.512, 5.197, 13.676], [-0.036, 10.001, 14.318], [3.968, 8.022, 15.75], [-2.022, 6.015, 15.78], [-4.792, 6.416, 15.791], [0.745, 5.632, 15.813], [-1.739, 8.71, 15.807], [1.261, 8.331, 15.819], [-4.43, 9.235, 15.819], [-2.32, 3.292, 15.843], [0.366, 2.802, 15.823], [-5.322, 3.691, 15.837], [-0.43, 7.199, 17.927], [-2.841, 10.414, 17.898], [-1.22, 1.61, 17.904], [-3.624, 4.819, 17.921], [1.976, 4.013, 17.884], [-3.224, 7.62, 18.029], [2.373, 6.819, 18.014], [-0.031, 10.007, 17.981], [-6.427, 5.21, 18.017], [-0.824, 4.407, 18.037], [1.165, 8.417, 20.04], [-5.212, 3.604, 20.017], [0.366, 2.821, 20.039], [-2.028, 6.009, 20.057], [-4.439, 9.212, 20.048], [0.763, 5.617, 20.054], [-1.623, 8.81, 20.039], [3.965, 8.006, 20.028], [-2.433, 3.206, 20.032], [-4.823, 6.414, 20.033], [2.35, 6.808, 22.062], [-0.026, 10.007, 22.056], [-6.437, 5.202, 22.0], [-0.843, 4.418, 22.086], [-3.221, 7.617, 22.061], [-0.435, 7.211, 22.262], [-2.839, 10.405, 22.169], [-1.237, 1.605, 22.167], [-3.63, 4.816, 22.17], [1.967, 4.011, 22.176]]}}], "notes_on_the_results": {"notes": ["in cells 1 and 2 the two interfaces together are rich in the semiconductor's anions, as the search could choose among a face's endings and add atoms; a real contact with fewer to draw on could have another barrier", "the search could add or remove atoms at the chemical potentials given, as if from a reservoir, and the interface energy includes what that gained; had the two crystals been their only source, with pure elements left over or the alloy's proportions shifted, the same cells would give 1.27 J/m², or less if those elements reacted in turn", "along (001) this ordered alloy is a stack of pure planes, and the search tried only three of each face's four endings, so which parent compound's layer meets the contact, and a surplus of up to a plane, may come from that limit or from only a slight preference"]}, "run_times": ["structure search with the learned potential PET-MAD, 2 runs (124 to 156 atoms): 709 to 845 s each on 16 vCPUs (AMD EPYC).", "r²SCAN relaxation in our DFT code, 2 runs (124 to 156 atoms): 78 to 253 s each on 16 vCPUs (AMD EPYC, Intel Xeon).", "r²SCAN single point in our DFT code (124 atoms): 495 s on 16 vCPUs (AMD EPYC).", "r²SCAN single point in our DFT code (156 atoms): 359 s on 16 vCPUs (AMD EPYC)."]}